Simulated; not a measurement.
{"what": "The least recoil energy that knocks HfCl off a surface, as in sputtering and in the ion step of plasma atomic layer etching", "surface": "bare amorphous HfO₂, then modified (O replaced by 2 Cl: 9 in the cell, or 7.5 per nm²)", "kick": "It's given to the group HfCl, led by its Hf, with ligands that it shared with its neighbours, along the outward normal. All its atoms get the same velocity, whereas a real collision usually hits one. Of a recoil of the Hf alone, only 83% would be the motion of the group as a whole, so its threshold could be quite different.", "series": "Other records change the material, its ending, the modifier, its coverage, the kicked atoms or the angle.", "method": "Born–Oppenheimer molecular dynamics in plane-wave PAW DFT, with r²SCAN in VASP, a cutoff of 400 eV and no dipole correction. It has Γ alone, Gaussian smearing of 0.08 eV, whose free energy it follows, and the PAW files Cl, H, Hf_pv and O.", "search": "The kicked atoms are given one common velocity, and the rest start still, at 0 K. Velocity Verlet moves them on VASP's forces, with no thermostat and a time step that keeps each move under about 0.1 Å. As bonds stretch, the electrons are solved again from spin-polarised starts, and a lower state is taken. A trial near the threshold then goes back to about where that state became the lower. The energy that it still gains is added to the outward motion of the kicked atoms and their ligands. A trial ends once the leading atom has turned back, or has come clear, with whatever it carries, by 2.5 Å more than the covalent radii's sum and at least 4 Å, or by 0.8 Å less once it's over the whole slab and pulled by under 0.2 eV/Å. One that does neither in 1.6 ps or 700 steps, or that nears the slab's next image, counts as not leaving. One that is clear counts as leaving if it has energy to spare. That is its kinetic energy along the normal, less the binding that remains and the numerical drift of the total energy, of which a hot molecule, or one with atoms that weren't kicked, is charged only its rise's share. The binding comes from the slab and the fragment calculated apart, each neutral and as it stands. Kicks are tried until one that takes it off and one that doesn't lie within 6%. That assumes that a stronger kick never does less, which can fail where the atom runs into others or can take them with it. Where that seemed likely, a weaker kick was tried too.", "limits": "This is one site and one direction, and counts only the first flight. What leaves is taken to be neutral, and the electrons stay in their lowest state that was found. Their total spin is free to change, which a real flight may be too quick for, and would then cost more. There are no vibrations, which would spread the threshold, and no spin–orbit coupling, which would lower it for a heavy open-shell atom. It isn't the ion energy at which sputtering begins, since an ion passes on only part of its energy, and that has to be turned outwards.", "check_against_measurements": "Three thresholds in r²SCAN were checked against electron-beam damage. A threshold's largest part is the energy to free an atom, which was checked by 24 elements' cohesive energies, without zero-point or spin–orbit terms. In r²SCAN those are a mean of 0.36 eV (6%) off, and the differences between elements 0.51 eV (25%), of which 94% have the right sign. The three thresholds meet the marks that were set beforehand, and those differences miss theirs, of 20%. Neither check has a surface of this sort, so it's unchecked.", "slab": "Hf₂₈Cl₁₈H₆O₅₀, over 119 Å². The slab was cut from a glass that the learned potential PET-MAD-S 1.6 quenched from the melt, and that r²SCAN+rVV10 relaxed to zero stress. Its lower part is held, and carries three split water molecules. That potential placed the water, and annealed the slab, and r²SCAN+rVV10 then chose among several forms. Of the surface before its modification: This is one patch of 1.2 nm² of one glass, whose sites differ from each other and from other patches'. The modified layer is the lowest, in r²SCAN+rVV10 in our DFT code, of those that learned potentials proposed after 17,374 trial structures. A plasma leaves a layer that is less ordered, and often thicker. Its lattice is r²SCAN+rVV10's, from our DFT code. Its free atoms were relaxed in r²SCAN in VASP, to a largest force of 0.04 eV/Å.", "threshold_in_r²SCAN": {"no_threshold": "A kick of 17.93 eV lifted a chain or cluster that spans the cell. Every cell is kicked alike, so a lone recoil wouldn't do that, and this cell is too small to give its threshold."}, "the_kicked_atoms": {"about": "In r²SCAN, before the kick. Bonds are judged by distance, up to 1.25 times the covalent radii's sum, but none is counted between a compound's cations, and only one for an H on a non-metal. Bader's charges scatter by about 0.1 e between like atoms.", "kicked_mass_Da": 213.9, "depth_of_the_Hf_under_the_highest_atom_Å": 7.1, "bonds_to_the_rest_Å": {"Hf–O": [2.02, 2.06, 2.16, 2.2], "Hf–Cl": [2.57, 2.69], "Cl–Hf": [2.67]}, "bonds_within_the_group_Å": {"Hf–Cl": [2.53]}, "in_the_way": "Going straight, a kicked Hf would pass 2.15 Å from Cl 99. They're 2.69 Å apart at rest, and their covalent radii sum to 2.77. That atom is carried off too.", "Bader_charges_e": {"the_kicked_Hf": 2.56, "the_whole_group": 1.94, "mean_of_the_atoms_that_hold_it": {"Cl": -0.65, "Hf": 2.54, "O": -1.31}}, "the_slab's_gap_on_these_k_points_eV": 3.47}, "frozen_removal_energy": {"about": "The energy to take the kicked atoms far away with every atom frozen, theirs and the slab's, as single points on the r²SCAN structure. The slab and the free atoms are each neutral, and each the lowest that a few starting spins led to. The other methods start from r²SCAN's electronic states, and only rVV10 has long-range dispersion. Nothing relaxes, so it's more than a desorption energy.", "eV": {"r²SCAN": 19.76, "r²SCAN+rVV10": 20.27, "PBEsol": 19.51, "RPBE": 16.95, "HSE06": 19.95}, "the_methods": "agree that it costs energy", "spread_eV": 3.32, "spread_%_of_r²SCAN's": 16.8, "moments_in_r²SCAN_μB": {"free HfCl": 1, "the slab that is left": 2.98}}, "trials_in_r²SCAN": [{"kick_eV": 17.93, "outcome": "the Hf lifted a chain or cluster that spans the cell", "after_fs": 1203, "steps_calculated": 418, "highest_rise_of_the_group's_centre_Å": 7.99, "drift_of_the_total_energy_%_of_the_kick": 11.6}, {"kick_eV": 18.92, "outcome": "HfCl₂O leaves", "after_fs": 763, "steps_calculated": 278, "highest_rise_of_the_group's_centre_Å": 10.9, "binding_that_remains_eV": 0.07, "spare_eV": 0.29, "drift_of_the_total_energy_%_of_the_kick": 7.9}, {"kick_eV": 19.96, "outcome": "HfCl₂O leaves", "after_fs": 599, "steps_calculated": 231, "highest_rise_of_the_group's_centre_Å": 10.49, "binding_that_remains_eV": 0.02, "spare_eV": 1.39, "drift_of_the_total_energy_%_of_the_kick": 6.7}, {"kick_eV": 27.96, "outcome": "HfCl₂O leaves", "after_fs": 334, "steps_calculated": 172, "highest_rise_of_the_group's_centre_Å": 10.16, "kinetic_energy_along_the_normal_eV": 9.1, "binding_that_remains_eV": -0.14, "spare_eV": 8.74, "drift_of_the_total_energy_%_of_the_kick": 2.7}], "the_slowest_flight_that_left": {"about": "In r²SCAN, after the kick of 18.92 eV. The rise, the kinetic energy and the pull are along the normal, for the centre of mass of the kicked atoms with any ligands that hung on them, less any that have broken away. Their moment is that within the PAW spheres, which hold only part of it.", "columns": ["fs", "rise_Å", "kinetic_energy_eV", "the_cell's_potential_energy_eV", "pull_back_eV_per_Å", "moment_μB"], "rows": [[14.05, 0.57, 17.13, 1.61, 5.0, 0.0], [25.64, 1.01, 14.81, 2.94, 5.2, 0.0], [40.44, 1.53, 12.36, 3.71, 4.26, 0.0], [55.27, 2.0, 10.56, 5.28, 3.33, 0.0], [73.87, 2.55, 8.71, 7.01, 3.57, 0.0], [93.09, 3.06, 7.24, 8.13, 1.67, 0.0], [110.93, 3.51, 6.45, 8.97, 2.91, 0.0], [134.86, 4.04, 4.56, 9.46, 3.08, 0.0], [159.9, 4.51, 3.3, 10.69, 2.48, 0.0], [192.14, 5.01, 2.2, 9.92, 1.2, 0.0], [230.86, 5.54, 2.01, 11.27, -0.11, 0.0], [266.85, 6.03, 2.38, 11.67, -1.4, 0.0], [299.85, 6.53, 2.17, 11.41, 2.48, 0.0], [341.72, 7.03, 1.05, 11.65, 1.35, 0.0], [391.85, 7.52, 1.28, 11.21, -1.07, 0.0], [433.53, 8.01, 1.59, 11.29, 0.26, 0.0], [478.53, 8.51, 1.11, 12.64, 1.45, 0.0], [535.53, 9.01, 0.58, 12.51, 1.26, 0.0], [601.53, 9.52, 1.07, 12.52, -0.91, 0.0], [652.52, 10.0, 0.76, 12.75, 1.98, 0.0], [715.52, 10.52, 0.75, 12.92, 2.2, 0.0]], "hardest_pull_eV_per_Å": 5.36, "at_a_rise_of_Å": 0.83, "as_HfCl₂O_comes_clear": {"angle_from_the_normal_deg": 46, "kinetic_energy_of_its_sideways_motion_eV": 1.12, "kinetic_energy_of_its_rotation_and_vibration_eV": 0.97, "kinetic_energy_of_the_slab_eV": 3.81, "largest_move_of_an_atom_of_the_slab_Å": 2.11}}, "tests_of_the_method": {"The frozen removal energy in r²SCAN on a shifted 2×2 mesh": {"eV": 19.76, "difference_eV": 0.0, "difference_%": 0.0}}, "structure": {"about": "In Å, with atoms counted from 0.", "cell": [[11.045, 0.0, 0.0], [-0.301, 10.819, 0.0], [0.0, 0.0, 29.7]], "symbols": ["O", "O", "O", "Hf", "Hf", "O", "O", "O", "Hf", "O", "Hf", "Hf", "O", "O", "O", "O", "O", "Hf", "O", "Hf", "Hf", "O", "O", "O", "O", "O", "O", "Hf", "O", "O", "Hf", "O", "Hf", "Hf", "O", "Hf", "O", "O", "O", "Hf", "O", "H", "H", "O", "H", "H", "O", "H", "H", "O", "Hf", "O", "O", "O", "O", "O", "Hf", "Hf", "O", "O", "Hf", "O", "O", "Hf", "O", "O", "O", "Hf", "O", "Hf", "Hf", "O", "O", "Hf", "Hf", "Hf", "O", "O", "Hf", "O", "O", "O", "Cl", "Cl", "Cl", "Cl", "Cl", "Cl", "Cl", "Cl", "Cl", "Cl", "Hf", "Hf", "Cl", "Cl", "Cl", "Cl", "Cl", "Cl", "Cl", "Cl"], "positions": [[4.261, 1.958, 4.916], [9.528, 8.735, 4.066], [10.165, 4.413, 4.75], [1.026, 4.792, 4.981], [-0.088, 9.996, 4.558], [4.146, 7.474, 2.655], [6.901, 8.256, 4.61], [1.971, 3.436, 3.627], [3.057, 7.979, 4.209], [5.046, 4.194, 6.951], [2.333, 1.742, 4.914], [5.618, 2.347, 6.356], [9.872, 0.572, 5.287], [7.57, 2.533, 5.751], [1.544, 9.102, 3.87], [0.983, 5.385, 6.872], [2.018, 6.307, 4.3], [8.725, 8.243, 5.782], [9.403, 6.454, 6.39], [8.717, 4.309, 6.109], [5.617, 9.168, 6.042], [10.53, 9.066, 6.431], [4.279, 2.08, 8.061], [5.564, 0.263, 6.567], [1.72, 0.124, 5.932], [3.958, 7.954, 6.117], [6.887, 7.56, 6.973], [8.797, 1.012, 6.78], [7.66, 9.826, 6.836], [9.74, 2.813, 7.216], [-0.152, 6.857, 7.828], [7.726, 4.499, 7.956], [0.732, 10.249, 7.7], [0.517, 3.438, 7.92], [1.548, 3.061, 6.13], [6.206, 5.764, 7.69], [1.466, 8.172, 7.661], [6.846, 1.814, 8.203], [5.192, 9.052, 8.168], [3.387, 7.977, 8.179], [6.962, 5.309, 5.578], [6.879, 6.044, 4.958], [6.892, 8.544, 3.691], [1.034, 0.885, 3.479], [0.503, 1.544, 3.021], [2.618, 3.776, 3.006], [4.565, 9.685, 4.312], [4.377, 10.627, 4.22], [3.936, 6.808, 2.0], [4.171, 6.137, 8.343], [4.079, 3.969, 8.808], [9.339, 8.095, 8.641], [10.065, 0.191, 8.189], [10.329, 4.999, 8.658], [5.887, 4.533, 9.641], [2.79, 10.127, 8.696], [5.119, 0.297, 8.668], [7.379, 8.785, 8.777], [1.041, 1.505, 8.393], [3.89, 3.073, 10.695], [7.466, 3.137, 9.517], [0.029, 3.153, 10.25], [0.201, 6.916, 9.871], [4.834, 1.838, 12.018], [6.804, 6.957, 9.471], [0.375, 9.941, 9.84], [6.469, 10.441, 9.659], [10.791, 1.086, 9.945], [8.423, 4.457, 10.708], [10.309, 5.177, 10.655], [2.266, 10.263, 10.824], [2.122, 4.031, 9.165], [6.489, 1.97, 10.925], [10.098, 8.378, 10.633], [7.517, 11.176, 11.205], [-1.143, 4.196, 15.643], [1.637, 1.219, 11.035], [8.391, 9.421, 10.589], [1.948, 3.199, 11.1], [9.076, 6.74, 11.318], [4.323, 0.489, 10.589], [8.537, 12.467, 10.067], [9.756, 11.306, 12.384], [2.94, 2.879, 13.415], [6.29, 7.674, 12.568], [6.336, 11.31, 13.381], [3.525, -0.209, 13.138], [1.462, 5.43, 11.994], [0.829, 3.107, 16.196], [-2.082, 9.103, 14.808], [3.395, 7.959, 10.688], [-2.616, 2.431, 15.977], [7.112, 5.967, 11.164], [-1.866, 7.542, 16.534], [-1.502, 5.256, 17.844], [0.115, 6.396, 15.255], [7.981, 5.771, 15.043], [5.918, 4.279, 12.73], [10.043, 3.811, 13.146], [0.738, 8.753, 12.447], [-0.362, 8.623, 17.926], [-3.847, 7.911, 17.678]], "held_atoms": [0, 1, 2, 3, 4, 5, 6, 7, 8, 9, 10, 11, 12, 13, 14, 15, 16, 17, 18, 19, 20, 21, 22, 23, 24, 25, 26, 27, 28, 29, 30, 31, 32, 33, 34, 35, 36, 37, 38, 39, 40, 41, 42, 43, 44, 45, 46, 47, 48], "kicked_atoms": [70, 86], "direction_of_the_kick": [0, 0, 1], "moves_of_over_0.2_Å_by_the_end_of_the_trial_at_18.92_eV": {"O 52": [-0.14, -0.28, 0.06], "O 55": [0.06, 0.23, -0.49], "O 58": [-0.3, 0.03, 0.0], "O 59": [0.1, 0.32, 0.58], "O 61": [-0.1, 0.12, 0.2], "O 62": [0.01, 0.11, 0.17], "Hf 63": [0.5, 0.87, 0.73], "O 64": [0.07, -0.11, 0.19], "O 66": [-0.35, 0.03, 0.31], "Hf 67": [0.04, -0.2, 0.1], "O 68": [0.05, 0.09, 0.2], "Hf 70": [0.79, 5.86, 11.08], "O 71": [0.08, -0.24, 0.04], "O 72": [-0.03, 0.29, 0.26], "Hf 73": [-0.03, 0.19, -0.15], "Hf 74": [-0.29, -0.16, 0.19], "Hf 75": [-0.34, -0.79, 1.53], "O 76": [-0.15, 0.16, -0.21], "O 77": [-0.34, -0.28, 0.07], "O 79": [0.15, 0.08, 0.22], "O 80": [-1.46, 3.62, 10.19], "O 81": [-0.13, -0.29, 0.12], "Cl 82": [-0.13, -0.7, -0.08], "Cl 83": [0.37, -0.76, 0.35], "Cl 84": [0.37, 0.18, 0.37], "Cl 85": [-0.02, 0.24, 0.26], "Cl 86": [-2.25, 5.8, 9.98], "Cl 87": [-0.41, -0.26, 0.61], "Cl 88": [-0.52, -1.19, 1.43], "Cl 89": [1.0, -0.64, 1.69], "Cl 91": [-0.97, -0.17, 1.79], "Hf 92": [0.28, 0.34, 0.24], "Hf 93": [0.01, -0.68, 1.53], "Cl 94": [0.03, -0.53, 1.48], "Cl 95": [-0.18, -0.87, 1.5], "Cl 96": [-0.23, -0.63, 1.64], "Cl 97": [0.28, 0.43, 0.91], "Cl 98": [-0.6, -0.96, 1.66], "Cl 99": [4.58, 7.74, 9.94], "Cl 100": [0.04, -1.09, 1.8], "Cl 101": [0.02, -0.03, 1.05]}}, "run_times": ["r²SCAN relaxation in VASP (102 atoms): 785 s on 32 vCPUs (AMD EPYC).", "single point in VASP (r²SCAN), 7 runs (98 to 102 atoms): 123 to 1,443 s each on 32 vCPUs (AMD EPYC, Intel Xeon).", "single points of a free atom or molecule in VASP, in several spin states (r²SCAN), 4 runs (2 to 4 atoms): 138 to 162 s each on 16 vCPUs (AMD EPYC, Intel Xeon).", "a leg of a r²SCAN trajectory in VASP, 19 runs (102 atoms): 232 to 4,794 s each on 32 vCPUs (AMD EPYC, Intel Xeon).", "single points in VASP (r²SCAN, r²SCAN+rVV10, PBEsol, RPBE), 2 runs (100 to 102 atoms): 344 to 498 s each on 32 vCPUs (AMD EPYC).", "single points of a free atom or molecule in VASP, in several spin states (r²SCAN, r²SCAN+rVV10, PBEsol, RPBE) (2 atoms): 198 s on 16 vCPUs (AMD EPYC).", "r²SCAN single point in VASP, with Bader's charges by critic2 (102 atoms): 167 s on 32 vCPUs (AMD EPYC).", "single points in VASP (r²SCAN, HSE06), 2 runs (100 to 102 atoms): 748 to 3,223 s each on 32 vCPUs (AMD EPYC).", "single points of a free atom or molecule in VASP, in several spin states (r²SCAN, HSE06) (2 atoms): 387 s on 16 vCPUs (AMD EPYC)."]}